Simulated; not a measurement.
{"property": "core-level binding energies and their shifts (XPS)", "surface": "bare Cu(111)", "species": "MeCHO (acetaldehyde), adsorbed whole. Its O is bonded to 1 Cu of the surface.", "structure_from": "r²SCAN+rVV10 in our DFT code relaxed it, after a search with a learned potential. It's the lowest structure found in which the adsorbate stays whole, and its reactions, which may lead lower, weren't searched for. In that functional it lies at -0.51 eV from the clean slab and the free adsorbate.", "series": ["Core levels after adsorption of aldehydes and ketones on bare Cu(111), changing the groups on the carbonyl", "Core levels after adsorption of MeCHO on the close-packed faces of bare metals, changing the metal", "Core levels after adsorption of MeCHO on the metals, nitrides and oxides that meet in selective deposition, changing the surface"], "slab": "The slab was cut from the bulk crystal, with 4 atomic layers. The lowest 2 are held at the bulk's places. Here its cell has 64 Cu, 2 C, O and 4 H in all, on 0.88 nm², which makes 1.14 of the added species per nm².", "definition": "A binding energy is the energy that takes one electron out of that atom's core shell, with the other electrons relaxed and the nuclei held, as in the main line of an X-ray photoelectron spectrum (XPS). It counts from the Fermi level. For a shift from a gas, the clean face's work function is added. A shift is this line less the other, so that a positive one is a higher binding energy. Its initial-state part is the change in the depth of the shell's Kohn–Sham level without a hole, and its final-state part is the rest, which is negative where the hole is better screened. Satellites, multiplets and vibrations are left out.", "method": "Plane-wave PAW DFT in VASP 6.6.1, in r²SCAN, RPBE and PBEsol, all on that one structure, with a cutoff of 450 eV, real-space projectors, Gaussian smearing of 0.15 eV, a shifted 4×4 mesh, and the Coulomb kernel cut off across the vacuum. The PAW files are Cu, C, O and H. Each energy is the difference of two self-consistent total energies, with and without the hole (ΔSCF). The hole is spherical and has no spin, and the rest of the core is frozen. The runs have no spin. The electron goes to the Fermi level. Our own classical correction, for a charge and its mirror image with the calculated dipole, takes out the repulsion of the hole's periodic images. Charges are Bader's, from critic2, and count the hole's own. They're only a rough guide to a shift, since a hole makes its atom's basin swell, and the border between two atoms of one element moves easily. So a species' gain of Bader electrons overstates what the hole draws from the slab, most of all where its atom is bonded to the surface. A bond here is a distance within about 0.4 Å of the sum of two covalent radii.", "scale": "The calculation gives only differences, so each functional is made to match one measured line of each element, which no shift depends on: O 1s at 539.9 eV in H2O gas (as given by Ozaki et al., 2016); C 1s at 290.84 eV in CH4 gas (as given by Wang and Chong, 2025); Cu 2p3/2 at 932.7 eV from the Fermi level in copper (as given by the X-Ray Data Booklet).", "known_errors": "Our lab check was on faces of metals, clean and with atoms or small molecules. r²SCAN missed 19 measured shifts of the substrate's own top atoms by 0.07 eV on average, or 20% of their mean size (RPBE by 0.06 eV and PBEsol by 0.06 eV), and by 0.1 at most, and had the right sign in 15 of the 15 of 0.2 eV or more. It missed 34 binding energies by 0.20 eV on average, or 0.05% (RPBE by 0.26 eV and PBEsol by 0.27 eV), and by 0.7 at most. In a change of those from one species or surface to another it missed by 0.29 eV, or 23% of the changes' mean size. That met our own marks. On the molecules by which we chose the PAW files, r²SCAN's shifts differed on average from those of all-electron PySCF, whose whole core relaxes, by 0.03 eV for O (2%; 8 molecules; 0.05 eV in the final-state part alone), 0.05 eV for C (1%; 10 molecules; 0.03 eV in the final-state part alone) and 0.09 eV for Cu (16%; 3 molecules; 0.10 eV in the final-state part alone). In tests on Al, Cu or Ru, a line moved by 0.02 eV on average and 0.07 at most with the holes twice as far apart, at the same coverage (6 holes, in PBEsol); by 0.01 eV on average and 0.02 at most with a finer k-mesh (6 holes, in PBEsol); by 0.04 eV on average and 0.14 at most with a cutoff of 600 eV and exact projectors (6 holes, in r²SCAN). At the top of a tall species the holes' distance moved one by 0.11 eV. No thicker slab of a metal was tested. No shift of a surface species from a free molecule was checked against measurements, and such a one also has the error of the face's vacuum level. The lines are for this coverage, and include the field of the species in the other cells. In three PBEsol tests outside metals, a quarter of the coverage moved a line by 0.14 to 0.37 eV, or 14 to 27% of the species' change to the vacuum level. A line also depends on its structure: bonds 0.02 Å shorter moved one molecule's Hf 4f by 0.22 eV.", "substrate": {"about": "Its own lines are of a hole in a supercell of 64 atoms of the bulk crystal, at the slab's calculated lattice. The scales' crystals have lattices of their own, so even a pure metal's line can differ a little from the one that sets its scale.", "binding_energy_eV": {"Cu 2p3/2": {"r²SCAN": 932.8, "RPBE": 932.81, "PBEsol": 932.81}}, "clean_face's_work_function_eV": {"r²SCAN": 4.85, "RPBE": 4.61, "PBEsol": 4.92}, "work_function_with_the_species_in_r²SCAN_eV": 3.51}, "lines": [{"line": "O 1s", "atom": "O1", "which_is": "O in MeCHO, bonded to C, and to Cu of the surface", "atoms_like_it_with_itself": 1, "bond_lengths_ang": {"C": [1.22], "surface Cu": [2.13]}, "height_over_the_clean_face's_outermost_heavy_atom_ang": 2.2, "binding_energy_eV": {"r²SCAN": 531.79, "RPBE": 531.67, "PBEsol": 531.79}, "shifts": [{"from": "free MeCHO's O bonded to C", "eV": {"r²SCAN": -1.81, "RPBE": -2.15, "PBEsol": -1.85}, "initial-state_part_in_r²SCAN_eV": 2.14, "final-state_part_in_r²SCAN_eV": -3.95}], "in_r²SCAN": {"bader_charge_without_and_with_the_hole_e": [-1.16, -0.77], "species'_gain_of_bader_electrons_with_the_hole": 0.86, "correction_for_the_hole's_images_already_included_eV": 0.0}}, {"line": "C 1s", "atom": "C2", "which_is": "C in MeCHO, bonded to H, O and C", "atoms_like_it_with_itself": 1, "bond_lengths_ang": {"H": [1.11], "O": [1.22], "C": [1.48]}, "height_over_the_clean_face's_outermost_heavy_atom_ang": 2.9, "binding_energy_eV": {"r²SCAN": 285.87, "RPBE": 285.68, "PBEsol": 285.82}, "shifts": [{"from": "free MeCHO's C bonded to H, O and C", "eV": {"r²SCAN": -3.34, "RPBE": -3.58, "PBEsol": -3.28}, "initial-state_part_in_r²SCAN_eV": 1.66, "final-state_part_in_r²SCAN_eV": -5.0}], "in_r²SCAN": {"bader_charge_without_and_with_the_hole_e": [0.95, -0.2], "species'_gain_of_bader_electrons_with_the_hole": 1.06, "correction_for_the_hole's_images_already_included_eV": 0.0}}, {"line": "C 1s", "atom": "C3", "which_is": "C in MeCHO, bonded to 3 H and C", "atoms_like_it_with_itself": 1, "bond_lengths_ang": {"H": [1.09, 1.09, 1.09], "C": [1.48]}, "height_over_the_clean_face's_outermost_heavy_atom_ang": 4.4, "doubt": "With a hole in every cell the work function is under 2 eV, so the species probably draws too many electrons. In one such test, putting the holes twice as far apart cut those by 30%, and the line by 0.11 eV. The hole draws much of an electron from the slab, although it lies over 4 Å above the surface. That state may be weak in a spectrum, whose main line would then lie higher.", "binding_energy_eV": {"r²SCAN": 286.03, "RPBE": 286.02, "PBEsol": 285.93}, "shifts": [{"from": "free MeCHO's C bonded to 3 H and C", "eV": {"r²SCAN": -0.59, "RPBE": -0.78, "PBEsol": -0.63}, "initial-state_part_in_r²SCAN_eV": 1.42, "final-state_part_in_r²SCAN_eV": -2.01}], "in_r²SCAN": {"bader_charge_without_and_with_the_hole_e": [0.0, -1.1], "species'_gain_of_bader_electrons_with_the_hole": 0.69, "correction_for_the_hole's_images_already_included_eV": -0.21}}, {"line": "Cu 2p3/2", "atom": "Cu4", "which_is": "surface Cu bonded to 9 Cu, and to O of the species", "atoms_like_it_with_itself": 1, "bond_lengths_ang": {"Cu": "2.54 to 2.57", "species O": [2.13]}, "height_over_the_clean_face's_outermost_heavy_atom_ang": 0.1, "binding_energy_eV": {"r²SCAN": 932.44, "RPBE": 932.45, "PBEsol": 932.45}, "shifts": [{"from": "the substrate's own line", "eV": {"r²SCAN": -0.36, "RPBE": -0.36, "PBEsol": -0.36}, "initial-state_part_in_r²SCAN_eV": -0.34, "final-state_part_in_r²SCAN_eV": -0.02}], "in_r²SCAN": {"bader_charge_without_and_with_the_hole_e": [0.16, 0.66], "correction_for_the_hole's_images_already_included_eV": 0.0}}], "agreement_of_the_functionals": {"shifts_whose_sign_they_agree_on": 4, "shifts_whose_sign_they_disagree_on": 0, "their_mean_span": "0.21 eV, or 14% of the shifts' mean size"}, "clean_face's_top_atoms'_binding_energies_in_r²SCAN_eV": ["Cu bonded to 9 Cu, 0.0 Å deep: 932.48", "Cu bonded to 12 Cu, 2.0 Å deep: 932.77"], "structure": {"about": "In Å, with z along the outward normal. The atoms with lines are numbered, and the rest of the species and the slab's nearest atoms follow.", "cell_ang": [[10.07, 0.0, 0.0], [-5.035, 8.721, 0.0], [0.0, 0.0, 21.0]], "atoms": ["O1 0.00 0.00 0.00", "C2 0.31 -0.95 0.70", "C3 0.33 -0.88 2.18", "Cu4 -0.02 -0.01 -2.13", "H 0.03 0.10 2.55", "H 1.34 -1.13 2.53", "H -0.32 -1.66 2.58", "H 0.59 -1.91 0.24", "Cu 2.52 -0.01 -2.26", "Cu 1.25 2.19 -2.25", "Cu -2.55 -0.01 -2.25", "Cu -1.29 -2.20 -2.26", "Cu -1.28 2.20 -2.25", "Cu -1.25 0.71 -4.24", "Cu 1.26 -2.21 -2.27", "Cu 1.24 0.71 -4.24", "Cu -0.01 -1.45 -4.25", "Cu -0.01 -4.37 -2.24"]}, "run_times": ["the ground state of a slab in VASP, in PBEsol and then RPBE and then r²SCAN (71 atoms): 2,544 s on 16 vCPUs (AMD EPYC).", "a core hole of a slab in VASP, in PBEsol and then RPBE and then r²SCAN, 4 runs (71 atoms): 1,940 to 2,756 s each on 16 vCPUs (AMD EPYC, Intel Xeon)."]}